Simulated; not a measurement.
{"formula": "Rb2MgPaSe4", "space_group": "P2/m", "property": "effective masses", "method": {"name": "r²SCAN+rVV10 without spin–orbit coupling or phonons, as the bare bands' conductivity masses, averaged over each edge's carriers at 300 K", "program": "The DFT code and BoltzTraP2 26.3.1"}, "notes": ["A carrier's mass is the harmonic mean over directions.", "The distance to the next band is the least at one k-point, among the states within 0.1 eV of the edge.", "The masses are averaged over magnetic domains.", "The moments are held in their order, which a real crystal may have lost at 300 K. Another order, even of nearly the same energy, can halve or double a heavy mass.", "Values are capped at 50 mₑ. A heavier mass is only rough, and the interpolation's noise can make it far too light.", "The magnetic cell is 4 times as large as the crystal's primitive cell. That folds the bands, so the next band can be the same one, brought from another wavevector.", "In reality an actinide's 5f bands are much changed by spin–orbit coupling and by correlation, which are left out, so the figures for any edge that is made of them are only a rough guide.", "The remaining notes are on the crystal's structure and ground state.", "Few compounds of Pa have been made, so a missing competing phase is likelier than usual.", "A partly filled 5f shell has several states in r²SCAN, and a calculation can end in one that is up to 0.1 eV per atom above the lowest, with another gap and another ranking of the magnetic orders.", "r²SCAN puts the filled 5f levels of protactinium too high and the empty ones too low, so the real gap may be much wider than r²SCAN's.", "With spin–orbit coupling a gap in r²SCAN+rVV10 is usually too narrow, so it needn't be nearer the real one than the gap without.", "r²SCAN+rVV10 can choose the wrong magnetic order, or give one to a crystal that really has none."], "caution": "Some of these results are doubtful; see the notes after them.", "structure": {"cell": {"a": 7.122, "b": 4.227, "c": 8.269, "beta": 107.45}, "sites": [["Rb", "1a", 0, 0, 0], ["Rb", "1e", 0.5, 0.5, 0], ["Mg", "1f", 0, 0.5, 0.5], ["Pa", "1g", 0.5, 0, 0.5], ["Se", "2m", 0.2262, 0, 0.6892], ["Se", "2n", 0.2637, 0.5, 0.3008]], "relaxed_in": "r²SCAN+rVV10", "starting_structure": "a calculated one from the Alexandria database"}, "values": {"electron_mass_mₑ": 39, "electron_masses_by_direction_mₑ": {"at 10° from [101]": 21, "along b": "over 50", "along [10−1]": "over 50"}, "electron_density_of_states_mass_mₑ": 8.2, "effective_density_of_conduction_states_at_300_K_per_cm3": 5.9e+20, "distance_to_the_next_conduction_band_of_its_spin_eV": 0.09, "hole_mass_mₑ": "over 50", "hole_masses_by_direction_mₑ": {"along b": "over 50", "at 7° from [10−1]": "over 50", "at 16° from [101]": "over 50"}, "hole_density_of_states_mass_mₑ": 19, "effective_density_of_valence_states_at_300_K_per_cm3": 2e+21, "distance_to_the_next_valence_band_of_its_spin_eV": 0.07}, "ground_state": {"method": "r²SCAN+rVV10", "program": "dft", "energy_above_hull_meV_per_atom": 25, "magnetic_order": "antiferromagnetic"}, "notes_on_the_results": {"notes": ["Electrons: 20.7 mₑ at 10° from [101], 62 along b and 75 along [10−1], with a harmonic mean of 38.6. Their density-of-states mass, with all bands and valleys, is 8.17 mₑ. At the edge's own wavevector, the next band of its spin lies 0.09 eV higher. Among the states within 0.1 eV of the edge, that vertical distance is no smaller.", "Holes: 1000 mₑ along b, 3800 at 7° from [10−1] and 6300 at 16° from [101], with a harmonic mean of 2100. Their density-of-states mass, with all bands and valleys, is 18.5 mₑ. At the edge's own wavevector, the next band of its spin lies 0.08 eV lower. Among the states within 0.1 eV of the edge, that vertical distance falls to about 0.07 eV.", "The gap of these bands, 0.73 eV, is well under HSE06's, 2.06, so their edges may be other states than the real ones, or have other shapes.", "The remaining notes are on the crystal's structure and ground state.", "The ground state's moments on protactinium are the spins alone, without the orbital moments that spin–orbit coupling brings. The real moments on protactinium, and their order, may be quite different, or they may vanish.", "The ground state's band edges weren't searched for again with spin–orbit coupling, so its gap with that may be too wide."], "on_the_method": {"known_error": "We have no test on magnets or on bands as narrow as its electrons' and holes', whose masses depend strongly on the functional, and whose real carriers often hop as small polarons."}}, "run_times": {"this_property": ["r²SCAN+rVV10 single point with band energies, 6 runs (32 atoms, 48 k-points, spin-polarised): from 82 s (bands at 7 k-points) to 17 min (bands at 320 k-points) on 16 vCPUs, summing to 37 min.", "BoltzTraP2, band interpolation and Boltzmann transport (32 atoms, 18 bands, 211 irreducible k-points): 6 s on 4 vCPUs (AMD EPYC).", "Together these used 9.9 vCPU-hours."]}}